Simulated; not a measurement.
{"material": "amorphous Zn₀.₈La₀.₂O₁.₁ on GaN", "family": "amorphous insulators on GaN and silicon carbide", "design": {"channel": "GaN", "host": "Zn", "guest": "La", "share": 0.2, "nitrogen": 0}, "what": "one periodic stack of amorphous Zn₀.₈La₀.₂O₁.₁ and GaN(0001), with two interfaces", "formula": "Ga120La12Zn48H18N120O75", "method": "Quenched from the melt with the learned potential PET-MAD, and partly relaxed in r²SCAN with the channel's inner planes held. The barriers use this stack's line-up, HSE06 edges for the channel, and dielectric-dependent PBE0 edges for the vibrating glass. The channel is two mirrored halves, whose backs are capped with hydrogen and face each other across a gap.", "check_against_measurements": {"summary": "Barriers for holes were compared with 18 photoemission values from three groups, mostly of simple oxides on GaN. A change of insulator within one group's values was 0.63 eV off, against 1.03 eV for predicting no change, but among the metal oxides alone it was hardly better than predicting no change. Barriers for electrons failed the same check (1.6 eV off, no better than no change), and oxynitrides, the interface's own dipole and the other properties are unchecked.", "properties": {"barrier for holes": {"bar": "missed, with an error in a change of 0.63 eV, where 0.5 was allowed and predicting no change gives 1.03", "least_change_taken_as_resolved": "0.65 eV"}}, "failed": {"barrier for electrons": "an error in a change of 1.63 eV, against a bar of 0.50 and 1.60 for predicting no change"}}, "known_limit": "Against 12 measured cases on GaN and SiC, ten of this method's conduction edges were within about 0.8 eV, as often high as low. MgO's was about 3 eV too low, and that of an oxide of Al and Ti 1.5 eV too high. So a change in the barrier for electrons between insulators was no better than predicting none.", "caveats": ["By our own rule, a cell is partly crystallised if its cations' strongest Bragg peak is over half a perfect crystal's. Glassy ones have 0.15 to 0.4 of it, and some lie between.", "The hybrid's gaps of these glasses can miss those of real films by about 2 eV either way. Silica's is 9.9 eV against a measured 8.9 (Afanas'ev and Stesmans, 2000), and MgO's barriers on GaN are 2.3 eV for holes and 0.1 for electrons, against a measured 1.2 and 2.8 (Supardan and colleagues, 2019)."], "against_photoemission": "This very pair wasn't compared. In the check's ZnO on GaN, the barrier for holes is 0.71 eV below one group's measured value. This design may miss by another amount.", "quench_ps": 14.4, "partly_crystallised": false, "strongest_bragg_peak_of_the_cations": 0.294, "barriers_ev": {"electrons": -0.017, "holes": 0.501}, "r2scan_gap_at_one_k_point_ev": 2.05, "largest_force_left_ev_angstrom": 0.114, "structure_from_learned_potential": {"lattice_angstrom": [[9.567, 5.524, 0.0], [-9.567, 5.524, 0.0], [0.0, 0.0, 47.667]], "sites_fractional": [["Ga", 0.9999, 0.5027, 0.5895], ["Ga", 0.1658, 0.8345, 0.5899], ["Ga", 0.9979, 0.9979, 0.5882], ["Ga", 0.1691, 0.3344, 0.5879], ["Ga", 0.328, 0.6664, 0.5862], ["Ga", 0.3341, 0.1671, 0.5883], ["Ga", 0.5025, 0.5017, 0.5898], ["Ga", 0.6623, 0.8312, 0.5876], ["Ga", 0.5012, 0.0001, 0.5879], ["Ga", 0.6655, 0.334, 0.5884], ["Ga", 0.8345, 0.6731, 0.5889], ["Ga", 0.8362, 0.17, 0.588], ["N", 0.1615, 0.6677, 0.5746], ["N", 0.335, 0.0012, 0.5754], ["N", 0.1668, 0.1665, 0.5753], ["N", 0.3356, 0.5, 0.5751], ["N", 0.4978, 0.834, 0.5743], ["N", 0.4998, 0.3348, 0.5755], ["N", 0.6651, 0.6663, 0.575], ["N", 0.831, 0.0004, 0.5751], ["N", 0.668, 0.1683, 0.5755], ["N", 0.8318, 0.5017, 0.5757], ["N", 0.0012, 0.8351, 0.5748], ["N", 0.0028, 0.3363, 0.5755], ["Ga", 0.1652, 0.667, 0.5341], ["Ga", 0.3331, 0.9996, 0.5343], ["Ga", 0.1667, 0.1665, 0.5342], ["Ga", 0.3341, 0.4997, 0.5341], ["Ga", 0.5, 0.8337, 0.5336], ["Ga", 0.5, 0.3338, 0.5343], ["Ga", 0.6665, 0.6662, 0.5342], ["Ga", 0.8332, 0.0, 0.5341], ["Ga", 0.6668, 0.1669, 0.5341], ["Ga", 0.8335, 0.5005, 0.5346], ["Ga", 0.0004, 0.8333, 0.5342], ["Ga", 0.0006, 0.3343, 0.5342], ["N", 0.0, 0.5, 0.5207], ["N", 0.1667, 0.8333, 0.5207], ["N", 0.0, 0.0, 0.5207], ["N", 0.1667, 0.3333, 0.5207], ["N", 0.3333, 0.6667, 0.5207], ["N", 0.3333, 0.1667, 0.5207], ["N", 0.5, 0.5, 0.5207], ["N", 0.6667, 0.8333, 0.5207], ["N", 0.5, 0.0, 0.5207], ["N", 0.6667, 0.3333, 0.5207], ["N", 0.8333, 0.6667, 0.5207], ["N", 0.8333, 0.1667, 0.5207], ["Ga", 0.0, 0.5, 0.4796], ["Ga", 0.1667, 0.8333, 0.4796], ["Ga", 0.0, 0.0, 0.4796], ["Ga", 0.1667, 0.3333, 0.4796], ["Ga", 0.3333, 0.6667, 0.4796], ["Ga", 0.3333, 0.1667, 0.4796], ["Ga", 0.5, 0.5, 0.4796], ["Ga", 0.6667, 0.8333, 0.4796], ["Ga", 0.5, 0.0, 0.4796], ["Ga", 0.6667, 0.3333, 0.4796], ["Ga", 0.8333, 0.6667, 0.4796], ["Ga", 0.8333, 0.1667, 0.4796], ["N", 0.1667, 0.6667, 0.4662], ["N", 0.3333, 1.0, 0.4662], ["N", 0.1667, 0.1667, 0.4662], ["N", 0.3333, 0.5, 0.4662], ["N", 0.5, 0.8333, 0.4662], ["N", 0.5, 0.3333, 0.4662], ["N", 0.6667, 0.6667, 0.4662], ["N", 0.8333, 1.0, 0.4662], ["N", 0.6667, 0.1667, 0.4662], ["N", 0.8333, 0.5, 0.4662], ["N", 0.0, 0.8333, 0.4662], ["N", 1.0, 0.3333, 0.4662], ["Ga", 0.1667, 0.6667, 0.4252], ["Ga", 0.3333, 1.0, 0.4252], ["Ga", 0.1667, 0.1667, 0.4252], ["Ga", 0.3333, 0.5, 0.4252], ["Ga", 0.5, 0.8333, 0.4252], ["Ga", 0.5, 0.3333, 0.4252], ["Ga", 0.6667, 0.6667, 0.4252], ["Ga", 0.8333, 1.0, 0.4252], ["Ga", 0.6667, 0.1667, 0.4252], ["Ga", 0.8333, 0.5, 0.4252], ["Ga", 0.0, 0.8333, 0.4252], ["Ga", 1.0, 0.3333, 0.4252], ["N", 0.0, 0.5, 0.4117], ["N", 0.1667, 0.8333, 0.4117], ["N", 0.0, 0.0, 0.4117], ["N", 0.1667, 0.3333, 0.4117], ["N", 0.3333, 0.6667, 0.4117], ["N", 0.3333, 0.1667, 0.4117], ["N", 0.5, 0.5, 0.4117], ["N", 0.6667, 0.8333, 0.4117], ["N", 0.5, 0.0, 0.4117], ["N", 0.6667, 0.3333, 0.4117], ["N", 0.8333, 0.6667, 0.4117], ["N", 0.8333, 0.1667, 0.4117], ["Ga", 0.0, 0.5, 0.3707], ["Ga", 0.1667, 0.8333, 0.3707], ["Ga", 0.0, 0.0, 0.3707], ["Ga", 0.1667, 0.3333, 0.3707], ["Ga", 0.3333, 0.6667, 0.3707], ["Ga", 0.3333, 0.1667, 0.3707], ["Ga", 0.5, 0.5, 0.3707], ["Ga", 0.6667, 0.8333, 0.3707], ["Ga", 0.5, 0.0, 0.3707], ["Ga", 0.6667, 0.3333, 0.3707], ["Ga", 0.8333, 0.6667, 0.3707], ["Ga", 0.8333, 0.1667, 0.3707], ["N", 0.1667, 0.6667, 0.3572], ["N", 0.3333, 1.0, 0.3572], ["N", 0.1667, 0.1667, 0.3572], ["N", 0.3333, 0.5, 0.3572], ["N", 0.5, 0.8333, 0.3572], ["N", 0.5, 0.3333, 0.3572], ["N", 0.6667, 0.6667, 0.3572], ["N", 0.8333, 1.0, 0.3572], ["N", 0.6667, 0.1667, 0.3572], ["N", 0.8333, 0.5, 0.3572], ["N", 0.0, 0.8333, 0.3572], ["N", 1.0, 0.3333, 0.3572], ["H", 0.3333, 1.0, 0.3358], ["H", 0.1667, 0.1667, 0.3358], ["H", 0.3333, 0.5, 0.3358], ["H", 0.5, 0.8333, 0.3358], ["H", 0.6667, 0.6667, 0.3358], ["H", 0.6667, 0.1667, 0.3358], ["H", 0.8333, 0.5, 0.3358], ["H", 0.0, 0.8333, 0.3358], ["H", 1.0, 0.3333, 0.3358], ["Ga", 0.0028, 0.5014, 0.0015], ["Ga", 0.1644, 0.8326, 0.9996], ["Ga", 0.001, 0.9976, 0.0015], ["Ga", 0.1633, 0.3314, 0.0014], ["Ga", 0.3343, 0.6682, 0.9994], ["Ga", 0.3313, 0.1637, 0.9995], ["Ga", 0.4989, 0.4983, 0.9998], ["Ga", 0.6697, 0.8353, 0.0018], ["Ga", 0.5013, 0.0007, 0.0008], ["Ga", 0.6636, 0.3328, 0.0014], ["Ga", 0.8311, 0.6604, 0.0009], ["Ga", 0.8335, 0.1679, 0.0012], ["N", 0.1698, 0.6689, 0.0134], ["N", 0.3327, 0.9987, 0.013], ["N", 0.1673, 0.1656, 0.0138], ["N", 0.3323, 0.5008, 0.0128], ["N", 0.5006, 0.8333, 0.0134], ["N", 0.4961, 0.3317, 0.0135], ["N", 0.6652, 0.6649, 0.0134], ["N", 0.8352, 0.0022, 0.0141], ["N", 0.6663, 0.1661, 0.014], ["N", 0.8329, 0.4967, 0.0143], ["N", 0.998, 0.8293, 0.0138], ["N", 0.9987, 0.3329, 0.0144], ["Ga", 0.1676, 0.6674, 0.0544], ["Ga", 0.333, 0.9999, 0.0543], ["Ga", 0.1673, 0.1666, 0.0547], ["Ga", 0.3336, 0.5006, 0.0542], ["Ga", 0.4997, 0.8331, 0.0546], ["Ga", 0.4991, 0.3331, 0.0545], ["Ga", 0.6665, 0.666, 0.0545], ["Ga", 0.8339, 0.0006, 0.055], ["Ga", 0.6668, 0.1667, 0.0548], ["Ga", 0.8334, 0.4996, 0.0549], ["Ga", 0.9999, 0.8326, 0.0546], ["Ga", 0.9999, 0.3333, 0.055], ["N", 0.0, 0.5, 0.0679], ["N", 0.1667, 0.8333, 0.0679], ["N", 0.0, 0.0, 0.0679], ["N", 0.1667, 0.3333, 0.0679], ["N", 0.3333, 0.6667, 0.0679], ["N", 0.3333, 0.1667, 0.0679], ["N", 0.5, 0.5, 0.0679], ["N", 0.6667, 0.8333, 0.0679], ["N", 0.5, 0.0, 0.0679], ["N", 0.6667, 0.3333, 0.0679], ["N", 0.8333, 0.6667, 0.0679], ["N", 0.8333, 0.1667, 0.0679], ["Ga", 0.0, 0.5, 0.109], ["Ga", 0.1667, 0.8333, 0.109], ["Ga", 0.0, 0.0, 0.109], ["Ga", 0.1667, 0.3333, 0.109], ["Ga", 0.3333, 0.6667, 0.109], ["Ga", 0.3333, 0.1667, 0.109], ["Ga", 0.5, 0.5, 0.109], ["Ga", 0.6667, 0.8333, 0.109], ["Ga", 0.5, 0.0, 0.109], ["Ga", 0.6667, 0.3333, 0.109], ["Ga", 0.8333, 0.6667, 0.109], ["Ga", 0.8333, 0.1667, 0.109], ["N", 0.1667, 0.6667, 0.1224], ["N", 0.3333, 1.0, 0.1224], ["N", 0.1667, 0.1667, 0.1224], ["N", 0.3333, 0.5, 0.1224], ["N", 0.5, 0.8333, 0.1224], ["N", 0.5, 0.3333, 0.1224], ["N", 0.6667, 0.6667, 0.1224], ["N", 0.8333, 1.0, 0.1224], ["N", 0.6667, 0.1667, 0.1224], ["N", 0.8333, 0.5, 0.1224], ["N", 0.0, 0.8333, 0.1224], ["N", 1.0, 0.3333, 0.1224], ["Ga", 0.1667, 0.6667, 0.1635], ["Ga", 0.3333, 1.0, 0.1635], ["Ga", 0.1667, 0.1667, 0.1635], ["Ga", 0.3333, 0.5, 0.1635], ["Ga", 0.5, 0.8333, 0.1635], ["Ga", 0.5, 0.3333, 0.1635], ["Ga", 0.6667, 0.6667, 0.1635], ["Ga", 0.8333, 1.0, 0.1635], ["Ga", 0.6667, 0.1667, 0.1635], ["Ga", 0.8333, 0.5, 0.1635], ["Ga", 0.0, 0.8333, 0.1635], ["Ga", 1.0, 0.3333, 0.1635], ["N", 0.0, 0.5, 0.1769], ["N", 0.1667, 0.8333, 0.1769], ["N", 0.0, 0.0, 0.1769], ["N", 0.1667, 0.3333, 0.1769], ["N", 0.3333, 0.6667, 0.1769], ["N", 0.3333, 0.1667, 0.1769], ["N", 0.5, 0.5, 0.1769], ["N", 0.6667, 0.8333, 0.1769], ["N", 0.5, 0.0, 0.1769], ["N", 0.6667, 0.3333, 0.1769], ["N", 0.8333, 0.6667, 0.1769], ["N", 0.8333, 0.1667, 0.1769], ["Ga", 0.0, 0.5, 0.2179], ["Ga", 0.1667, 0.8333, 0.2179], ["Ga", 0.0, 0.0, 0.2179], ["Ga", 0.1667, 0.3333, 0.2179], ["Ga", 0.3333, 0.6667, 0.2179], ["Ga", 0.3333, 0.1667, 0.2179], ["Ga", 0.5, 0.5, 0.2179], ["Ga", 0.6667, 0.8333, 0.2179], ["Ga", 0.5, 0.0, 0.2179], ["Ga", 0.6667, 0.3333, 0.2179], ["Ga", 0.8333, 0.6667, 0.2179], ["Ga", 0.8333, 0.1667, 0.2179], ["N", 0.1667, 0.6667, 0.2314], ["N", 0.3333, 1.0, 0.2314], ["N", 0.1667, 0.1667, 0.2314], ["N", 0.3333, 0.5, 0.2314], ["N", 0.5, 0.8333, 0.2314], ["N", 0.5, 0.3333, 0.2314], ["N", 0.6667, 0.6667, 0.2314], ["N", 0.8333, 1.0, 0.2314], ["N", 0.6667, 0.1667, 0.2314], ["N", 0.8333, 0.5, 0.2314], ["N", 0.0, 0.8333, 0.2314], ["N", 1.0, 0.3333, 0.2314], ["H", 0.3333, 1.0, 0.2528], ["H", 0.1667, 0.1667, 0.2528], ["H", 0.3333, 0.5, 0.2528], ["H", 0.5, 0.8333, 0.2528], ["H", 0.6667, 0.6667, 0.2528], ["H", 0.6667, 0.1667, 0.2528], ["H", 0.8333, 0.5, 0.2528], ["H", 0.0, 0.8333, 0.2528], ["H", 1.0, 0.3333, 0.2528], ["Zn", 0.2653, 0.9856, 0.7753], ["Zn", 0.484, 0.6261, 0.8777], ["La", 0.1439, 0.6649, 0.747], ["O", 0.25, 0.0979, 0.874], ["O", 0.7636, 0.9403, 0.6775], ["O", 0.7884, 0.5452, 0.6773], ["O", 0.3252, 0.9666, 0.683], ["O", 0.262, 0.3412, 0.9108], ["O", 0.0749, 0.3856, 0.6828], ["O", 0.5081, 0.0053, 0.9612], ["O", 0.8347, 0.1752, 0.9611], ["Zn", 0.9482, 0.0014, 0.6976], ["O", 0.4564, 0.0396, 0.7701], ["La", 0.134, 0.081, 0.8279], ["Zn", 0.444, 0.3382, 0.7924], ["La", 0.1462, 0.9779, 0.9213], ["Zn", 0.67, 0.0028, 0.9434], ["O", 0.9967, 0.0761, 0.9098], ["O", 0.5001, 0.496, 0.63], ["O", 0.0094, 0.3602, 0.8915], ["Zn", 0.9901, 0.1498, 0.9465], ["O", 0.4658, 0.294, 0.6874], ["Zn", 0.9572, 0.5699, 0.8832], ["Zn", 0.3198, 0.3222, 0.947], ["Zn", 0.4187, 0.0867, 0.8807], ["O", 0.4885, 0.4951, 0.9605], ["O", 0.2091, 0.6542, 0.7928], ["O", 0.0383, 0.1754, 0.7911], ["Zn", 0.5049, 0.759, 0.7105], ["O", 0.2495, 0.3241, 0.7303], ["O", 0.9801, 0.4871, 0.6283], ["O", 0.1505, 0.3207, 0.9628], ["O", 0.3401, 0.9299, 0.9083], ["O", 0.8326, 0.6788, 0.6272], ["La", 0.7578, 0.2384, 0.885], ["Zn", 0.0673, 0.3138, 0.7203], ["Zn", 0.2325, 0.5827, 0.6897], ["Zn", 0.6118, 0.4305, 0.8487], ["O", 0.1072, 0.674, 0.9086], ["O", 0.7917, 0.4959, 0.8602], ["O", 0.7674, 0.1265, 0.7799], ["Zn", 0.8327, 0.3495, 0.9498], ["O", 0.3494, 0.6846, 0.9592], ["O", 0.6805, 0.845, 0.9625], ["O", 0.1762, 0.3052, 0.8509], ["O", 0.6523, 0.8295, 0.6263], ["Zn", 0.2848, 0.2415, 0.6976], ["O", 0.824, 0.6463, 0.9622], ["O", 0.1769, 0.3361, 0.628], ["O", 0.4832, 0.2846, 0.8267], ["Zn", 0.9698, 0.8137, 0.7722], ["La", 0.4877, 0.1168, 0.7148], ["Zn", 0.827, 0.5107, 0.6395], ["O", 0.574, 0.9435, 0.7255], ["O", 0.0971, 0.6427, 0.6976], ["O", 0.7088, 0.0238, 0.9049], ["O", 0.9903, 0.005, 0.6265], ["Zn", 0.0153, 0.3467, 0.6441], ["O", 0.1349, 0.8771, 0.7478], ["O", 0.1772, 0.854, 0.6278], ["O", 0.4268, 0.6745, 0.6729], ["O", 0.8265, 0.2584, 0.8371], ["Zn", 0.5864, 0.9649, 0.7649], ["O", 0.3293, 0.8202, 0.8434], ["Zn", 0.1787, 0.2329, 0.7642], ["O", 0.8419, 0.1776, 0.628], ["Zn", 0.9909, 0.6588, 0.9423], ["O", 0.8998, 0.8114, 0.6975], ["Zn", 0.8306, 0.3102, 0.7636], ["Zn", 0.5136, 0.6777, 0.9457], ["Zn", 0.0797, 0.2326, 0.8866], ["Zn", 0.908, 0.1728, 0.8176], ["O", 0.1061, 0.8711, 0.8072], ["O", 0.5704, 0.8881, 0.8031], ["Zn", 0.881, 0.045, 0.7644], ["Zn", 0.3406, 0.5177, 0.6405], ["Zn", 0.7327, 0.8657, 0.8149], ["O", 0.3362, 0.1699, 0.6279], ["O", 0.835, 0.448, 0.916], ["O", 0.5454, 0.243, 0.9065], ["O", 0.6567, 0.3286, 0.9629], ["La", 0.5987, 0.1605, 0.8104], ["O", 0.997, 0.4154, 0.7425], ["O", 0.6078, 0.7801, 0.8515], ["O", 0.5575, 0.0809, 0.8571], ["O", 0.5124, 0.4675, 0.8763], ["O", 0.0565, 0.5687, 0.8464], ["O", 0.3043, 0.606, 0.8841], ["O", 0.0099, 0.5045, 0.9629], ["Zn", 0.7806, 0.6906, 0.7262], ["O", 0.9187, 0.1144, 0.7261], ["O", 0.5998, 0.6473, 0.7151], ["La", 0.0807, 0.8123, 0.6729], ["Zn", 0.159, 0.1552, 0.6416], ["O", 0.3295, 0.1598, 0.9598], ["La", 0.7964, 0.8889, 0.8857], ["La", 0.1705, 0.4966, 0.9262], ["O", 0.8905, 0.006, 0.8396], ["Zn", 0.4768, 0.8159, 0.6418], ["O", 0.1618, 0.8299, 0.9607], ["La", 0.8612, 0.4215, 0.7012], ["Zn", 0.4304, 0.5144, 0.7369], ["O", 0.8725, 0.6296, 0.751], ["Zn", 0.8237, 0.9981, 0.6399], ["O", 0.3271, 0.6185, 0.7293], ["La", 0.6851, 0.6865, 0.6643], ["O", 0.9976, 0.9902, 0.963], ["Zn", 0.5286, 0.8984, 0.8513], ["O", 0.5278, 0.4775, 0.7669], ["O", 0.7668, 0.396, 0.7941], ["O", 0.6095, 0.6934, 0.9118], ["Zn", 0.6979, 0.4662, 0.7624], ["O", 0.2769, 0.1635, 0.7858], ["Zn", 0.1459, 0.7356, 0.8227], ["Zn", 0.1517, 0.4681, 0.8576], ["O", 0.3175, 0.6612, 0.624], ["Zn", 0.3475, 0.0074, 0.6437], ["Zn", 0.3342, 0.846, 0.9442], ["Zn", 0.3846, 0.756, 0.8053], ["La", 0.6506, 0.491, 0.9205], ["Zn", 0.7424, 0.0611, 0.7032], ["O", 0.1282, 0.098, 0.6804], ["O", 0.6568, 0.3272, 0.6283], ["Zn", 0.4976, 0.3304, 0.6478], ["Zn", 0.5004, 0.1661, 0.9437], ["O", 0.6881, 0.3146, 0.7377], ["O", 0.6934, 0.1868, 0.6847], ["Zn", 0.6731, 0.1699, 0.6445], ["O", 0.9158, 0.7916, 0.9132], ["Zn", 0.334, 0.3032, 0.8756], ["Zn", 0.8351, 0.8174, 0.948], ["Zn", 0.2708, 0.7671, 0.8822], ["O", 0.5107, 0.0006, 0.6281], ["O", 0.8306, 0.8665, 0.7808], ["Zn", 0.8812, 0.4553, 0.8268]]}, "structure_after_r2scan": {"lattice_angstrom": [[9.567, 5.524, 0.0], [-9.567, 5.524, 0.0], [0.0, 0.0, 47.667]], "sites_fractional": [["Ga", 0.0002, 0.5022, 0.5892], ["Ga", 0.1661, 0.8347, 0.5903], ["Ga", 0.9986, 0.9984, 0.588], ["Ga", 0.1701, 0.3345, 0.5881], ["Ga", 0.3287, 0.6667, 0.5864], ["Ga", 0.3349, 0.1672, 0.5882], ["Ga", 0.5032, 0.5017, 0.5898], ["Ga", 0.6629, 0.8307, 0.5877], ["Ga", 0.5022, 1.0, 0.588], ["Ga", 0.666, 0.3339, 0.5883], ["Ga", 0.8348, 0.673, 0.5889], ["Ga", 0.8369, 0.17, 0.588], ["N", 0.1623, 0.6681, 0.5747], ["N", 0.3358, 0.0011, 0.5754], ["N", 0.1678, 0.1669, 0.5752], ["N", 0.3363, 0.5003, 0.5751], ["N", 0.4985, 0.8339, 0.5743], ["N", 0.5005, 0.335, 0.5754], ["N", 0.6655, 0.6663, 0.5749], ["N", 0.8313, 0.0002, 0.575], ["N", 0.6687, 0.1683, 0.5753], ["N", 0.8324, 0.5016, 0.5756], ["N", 0.002, 0.8352, 0.5748], ["N", 0.0037, 0.3361, 0.5753], ["Ga", 0.1653, 0.6672, 0.5342], ["Ga", 0.3332, 0.9996, 0.5345], ["Ga", 0.1668, 0.1667, 0.5342], ["Ga", 0.3342, 0.4998, 0.5342], ["Ga", 0.5001, 0.8337, 0.5338], ["Ga", 0.5001, 0.334, 0.5344], ["Ga", 0.6665, 0.6662, 0.5343], ["Ga", 0.8331, 1.0, 0.5342], ["Ga", 0.6669, 0.1669, 0.5342], ["Ga", 0.8335, 0.5007, 0.5346], ["Ga", 0.0005, 0.8333, 0.5343], ["Ga", 0.0008, 0.3342, 0.5343], ["N", 0.0, 0.5, 0.5207], ["N", 0.1667, 0.8333, 0.5207], ["N", 0.0, 0.0, 0.5207], ["N", 0.1667, 0.3333, 0.5207], ["N", 0.3333, 0.6667, 0.5207], ["N", 0.3333, 0.1667, 0.5207], ["N", 0.5, 0.5, 0.5207], ["N", 0.6667, 0.8333, 0.5207], ["N", 0.5, 0.0, 0.5207], ["N", 0.6667, 0.3333, 0.5207], ["N", 0.8333, 0.6667, 0.5207], ["N", 0.8333, 0.1667, 0.5207], ["Ga", 0.0, 0.5, 0.4796], ["Ga", 0.1667, 0.8333, 0.4796], ["Ga", 0.0, 0.0, 0.4796], ["Ga", 0.1667, 0.3333, 0.4796], ["Ga", 0.3333, 0.6667, 0.4796], ["Ga", 0.3333, 0.1667, 0.4796], ["Ga", 0.5, 0.5, 0.4796], ["Ga", 0.6667, 0.8333, 0.4796], ["Ga", 0.5, 0.0, 0.4796], ["Ga", 0.6667, 0.3333, 0.4796], ["Ga", 0.8333, 0.6667, 0.4796], ["Ga", 0.8333, 0.1667, 0.4796], ["N", 0.1667, 0.6667, 0.4662], ["N", 0.3333, 1.0, 0.4662], ["N", 0.1667, 0.1667, 0.4662], ["N", 0.3333, 0.5, 0.4662], ["N", 0.5, 0.8333, 0.4662], ["N", 0.5, 0.3333, 0.4662], ["N", 0.6667, 0.6667, 0.4662], ["N", 0.8333, 1.0, 0.4662], ["N", 0.6667, 0.1667, 0.4662], ["N", 0.8333, 0.5, 0.4662], ["N", 0.0, 0.8333, 0.4662], ["N", 1.0, 0.3333, 0.4662], ["Ga", 0.1667, 0.6667, 0.4252], ["Ga", 0.3333, 1.0, 0.4252], ["Ga", 0.1667, 0.1667, 0.4252], ["Ga", 0.3333, 0.5, 0.4252], ["Ga", 0.5, 0.8333, 0.4252], ["Ga", 0.5, 0.3333, 0.4252], ["Ga", 0.6667, 0.6667, 0.4252], ["Ga", 0.8333, 1.0, 0.4252], ["Ga", 0.6667, 0.1667, 0.4252], ["Ga", 0.8333, 0.5, 0.4252], ["Ga", 0.0, 0.8333, 0.4252], ["Ga", 1.0, 0.3333, 0.4252], ["N", 0.0, 0.5, 0.4117], ["N", 0.1667, 0.8333, 0.4117], ["N", 0.0, 0.0, 0.4117], ["N", 0.1667, 0.3333, 0.4117], ["N", 0.3333, 0.6667, 0.4117], ["N", 0.3333, 0.1667, 0.4117], ["N", 0.5, 0.5, 0.4117], ["N", 0.6667, 0.8333, 0.4117], ["N", 0.5, 0.0, 0.4117], ["N", 0.6667, 0.3333, 0.4117], ["N", 0.8333, 0.6667, 0.4117], ["N", 0.8333, 0.1667, 0.4117], ["Ga", 0.0, 0.5, 0.3707], ["Ga", 0.1667, 0.8333, 0.3707], ["Ga", 0.0, 0.0, 0.3707], ["Ga", 0.1667, 0.3333, 0.3707], ["Ga", 0.3333, 0.6667, 0.3707], ["Ga", 0.3333, 0.1667, 0.3707], ["Ga", 0.5, 0.5, 0.3707], ["Ga", 0.6667, 0.8333, 0.3707], ["Ga", 0.5, 0.0, 0.3707], ["Ga", 0.6667, 0.3333, 0.3707], ["Ga", 0.8333, 0.6667, 0.3707], ["Ga", 0.8333, 0.1667, 0.3707], ["N", 0.1667, 0.6667, 0.3572], ["N", 0.3333, 1.0, 0.3572], ["N", 0.1667, 0.1667, 0.3572], ["N", 0.3333, 0.5, 0.3572], ["N", 0.5, 0.8333, 0.3572], ["N", 0.5, 0.3333, 0.3572], ["N", 0.6667, 0.6667, 0.3572], ["N", 0.8333, 1.0, 0.3572], ["N", 0.6667, 0.1667, 0.3572], ["N", 0.8333, 0.5, 0.3572], ["N", 0.0, 0.8333, 0.3572], ["N", 1.0, 0.3333, 0.3572], ["H", 0.3333, 1.0, 0.3358], ["H", 0.1667, 0.1667, 0.3358], ["H", 0.3333, 0.5, 0.3358], ["H", 0.5, 0.8333, 0.3358], ["H", 0.6667, 0.6667, 0.3358], ["H", 0.6667, 0.1667, 0.3358], ["H", 0.8333, 0.5, 0.3358], ["H", 0.0, 0.8333, 0.3358], ["H", 1.0, 0.3333, 0.3358], ["Ga", 0.0036, 0.5017, 0.0013], ["Ga", 0.1643, 0.832, 0.9992], ["Ga", 0.001, 0.9971, 0.001], ["Ga", 0.1634, 0.3313, 0.0009], ["Ga", 0.3349, 0.6679, 0.9991], ["Ga", 0.3313, 0.1632, 0.9991], ["Ga", 0.4993, 0.498, 0.9995], ["Ga", 0.6701, 0.8353, 0.0015], ["Ga", 0.5017, 0.0004, 0.0006], ["Ga", 0.664, 0.3326, 0.001], ["Ga", 0.8316, 0.6605, 0.0003], ["Ga", 0.834, 0.1678, 0.0009], ["N", 0.1707, 0.6691, 0.0134], ["N", 0.333, 0.9985, 0.0128], ["N", 0.1675, 0.1654, 0.0136], ["N", 0.3327, 0.5005, 0.0127], ["N", 0.5011, 0.8331, 0.0134], ["N", 0.4963, 0.3312, 0.0134], ["N", 0.6658, 0.6648, 0.0133], ["N", 0.8358, 0.0022, 0.014], ["N", 0.6668, 0.1661, 0.0139], ["N", 0.8336, 0.497, 0.0141], ["N", 0.9983, 0.8291, 0.0137], ["N", 0.9992, 0.333, 0.0143], ["Ga", 0.1677, 0.6675, 0.0543], ["Ga", 0.333, 0.9999, 0.0541], ["Ga", 0.1672, 0.1666, 0.0544], ["Ga", 0.3335, 0.5005, 0.054], ["Ga", 0.4997, 0.8331, 0.0544], ["Ga", 0.4991, 0.333, 0.0543], ["Ga", 0.6665, 0.666, 0.0544], ["Ga", 0.834, 0.0007, 0.0548], ["Ga", 0.6668, 0.1667, 0.0547], ["Ga", 0.8334, 0.4997, 0.0547], ["Ga", 0.9999, 0.8325, 0.0544], ["Ga", 0.9998, 0.3333, 0.0549], ["N", 0.0, 0.5, 0.0679], ["N", 0.1667, 0.8333, 0.0679], ["N", 0.0, 0.0, 0.0679], ["N", 0.1667, 0.3333, 0.0679], ["N", 0.3333, 0.6667, 0.0679], ["N", 0.3333, 0.1667, 0.0679], ["N", 0.5, 0.5, 0.0679], ["N", 0.6667, 0.8333, 0.0679], ["N", 0.5, 0.0, 0.0679], ["N", 0.6667, 0.3333, 0.0679], ["N", 0.8333, 0.6667, 0.0679], ["N", 0.8333, 0.1667, 0.0679], ["Ga", 0.0, 0.5, 0.109], ["Ga", 0.1667, 0.8333, 0.109], ["Ga", 0.0, 0.0, 0.109], ["Ga", 0.1667, 0.3333, 0.109], ["Ga", 0.3333, 0.6667, 0.109], ["Ga", 0.3333, 0.1667, 0.109], ["Ga", 0.5, 0.5, 0.109], ["Ga", 0.6667, 0.8333, 0.109], ["Ga", 0.5, 0.0, 0.109], ["Ga", 0.6667, 0.3333, 0.109], ["Ga", 0.8333, 0.6667, 0.109], ["Ga", 0.8333, 0.1667, 0.109], ["N", 0.1667, 0.6667, 0.1224], ["N", 0.3333, 1.0, 0.1224], ["N", 0.1667, 0.1667, 0.1224], ["N", 0.3333, 0.5, 0.1224], ["N", 0.5, 0.8333, 0.1224], ["N", 0.5, 0.3333, 0.1224], ["N", 0.6667, 0.6667, 0.1224], ["N", 0.8333, 1.0, 0.1224], ["N", 0.6667, 0.1667, 0.1224], ["N", 0.8333, 0.5, 0.1224], ["N", 0.0, 0.8333, 0.1224], ["N", 1.0, 0.3333, 0.1224], ["Ga", 0.1667, 0.6667, 0.1635], ["Ga", 0.3333, 1.0, 0.1635], ["Ga", 0.1667, 0.1667, 0.1635], ["Ga", 0.3333, 0.5, 0.1635], ["Ga", 0.5, 0.8333, 0.1635], ["Ga", 0.5, 0.3333, 0.1635], ["Ga", 0.6667, 0.6667, 0.1635], ["Ga", 0.8333, 1.0, 0.1635], ["Ga", 0.6667, 0.1667, 0.1635], ["Ga", 0.8333, 0.5, 0.1635], ["Ga", 0.0, 0.8333, 0.1635], ["Ga", 1.0, 0.3333, 0.1635], ["N", 0.0, 0.5, 0.1769], ["N", 0.1667, 0.8333, 0.1769], ["N", 0.0, 0.0, 0.1769], ["N", 0.1667, 0.3333, 0.1769], ["N", 0.3333, 0.6667, 0.1769], ["N", 0.3333, 0.1667, 0.1769], ["N", 0.5, 0.5, 0.1769], ["N", 0.6667, 0.8333, 0.1769], ["N", 0.5, 0.0, 0.1769], ["N", 0.6667, 0.3333, 0.1769], ["N", 0.8333, 0.6667, 0.1769], ["N", 0.8333, 0.1667, 0.1769], ["Ga", 0.0, 0.5, 0.2179], ["Ga", 0.1667, 0.8333, 0.2179], ["Ga", 0.0, 0.0, 0.2179], ["Ga", 0.1667, 0.3333, 0.2179], ["Ga", 0.3333, 0.6667, 0.2179], ["Ga", 0.3333, 0.1667, 0.2179], ["Ga", 0.5, 0.5, 0.2179], ["Ga", 0.6667, 0.8333, 0.2179], ["Ga", 0.5, 0.0, 0.2179], ["Ga", 0.6667, 0.3333, 0.2179], ["Ga", 0.8333, 0.6667, 0.2179], ["Ga", 0.8333, 0.1667, 0.2179], ["N", 0.1667, 0.6667, 0.2314], ["N", 0.3333, 1.0, 0.2314], ["N", 0.1667, 0.1667, 0.2314], ["N", 0.3333, 0.5, 0.2314], ["N", 0.5, 0.8333, 0.2314], ["N", 0.5, 0.3333, 0.2314], ["N", 0.6667, 0.6667, 0.2314], ["N", 0.8333, 1.0, 0.2314], ["N", 0.6667, 0.1667, 0.2314], ["N", 0.8333, 0.5, 0.2314], ["N", 0.0, 0.8333, 0.2314], ["N", 1.0, 0.3333, 0.2314], ["H", 0.3333, 1.0, 0.2528], ["H", 0.1667, 0.1667, 0.2528], ["H", 0.3333, 0.5, 0.2528], ["H", 0.5, 0.8333, 0.2528], ["H", 0.6667, 0.6667, 0.2528], ["H", 0.6667, 0.1667, 0.2528], ["H", 0.8333, 0.5, 0.2528], ["H", 0.0, 0.8333, 0.2528], ["H", 1.0, 0.3333, 0.2528], ["Zn", 0.2701, 0.9832, 0.7753], ["Zn", 0.49, 0.6273, 0.878], ["La", 0.1454, 0.6606, 0.7477], ["O", 0.2527, 0.0981, 0.8744], ["O", 0.7688, 0.9407, 0.6774], ["O", 0.7865, 0.5415, 0.6768], ["O", 0.337, 0.9692, 0.6826], ["O", 0.2681, 0.3472, 0.9104], ["O", 0.077, 0.3861, 0.6828], ["O", 0.508, 0.0029, 0.9612], ["O", 0.8352, 0.1742, 0.9609], ["Zn", 0.9517, 0.9985, 0.6975], ["O", 0.4612, 0.0372, 0.7702], ["La", 0.144, 0.0836, 0.8275], ["Zn", 0.4474, 0.3391, 0.7927], ["La", 0.148, 0.9762, 0.9209], ["Zn", 0.6701, 0.001, 0.9432], ["O", 0.0022, 0.0794, 0.9092], ["O", 0.5013, 0.4959, 0.6298], ["O", 0.0125, 0.3625, 0.8909], ["Zn", 0.9904, 0.149, 0.9459], ["O", 0.468, 0.2928, 0.6871], ["Zn", 0.9617, 0.5621, 0.8827], ["Zn", 0.3192, 0.3208, 0.9468], ["Zn", 0.4214, 0.0857, 0.8803], ["O", 0.4893, 0.4938, 0.9603], ["O", 0.2127, 0.6504, 0.7931], ["O", 0.0405, 0.1673, 0.7903], ["Zn", 0.5073, 0.7594, 0.711], ["O", 0.2525, 0.3252, 0.7299], ["O", 0.9811, 0.4851, 0.6277], ["O", 0.1507, 0.3192, 0.9623], ["O", 0.3448, 0.9314, 0.9085], ["O", 0.8317, 0.6775, 0.627], ["La", 0.7595, 0.2387, 0.8845], ["Zn", 0.0694, 0.3125, 0.7201], ["Zn", 0.2354, 0.5815, 0.6902], ["Zn", 0.6133, 0.4234, 0.8487], ["O", 0.1107, 0.6756, 0.9079], ["O", 0.7905, 0.4739, 0.8604], ["O", 0.7706, 0.1227, 0.7793], ["Zn", 0.8341, 0.3488, 0.9498], ["O", 0.3506, 0.6829, 0.959], ["O", 0.6805, 0.8439, 0.9624], ["O", 0.1846, 0.3088, 0.8507], ["O", 0.6533, 0.8293, 0.6263], ["Zn", 0.2873, 0.2413, 0.6975], ["O", 0.8249, 0.6467, 0.9617], ["O", 0.1794, 0.3369, 0.6281], ["O", 0.4799, 0.2782, 0.8269], ["Zn", 0.9757, 0.8124, 0.7723], ["La", 0.4948, 0.1188, 0.7149], ["Zn", 0.8303, 0.5115, 0.6395], ["O", 0.5796, 0.9448, 0.7251], ["O", 0.1014, 0.6433, 0.6979], ["O", 0.7123, 0.0245, 0.9049], ["O", 0.9922, 0.0082, 0.6261], ["Zn", 0.0171, 0.3463, 0.6443], ["O", 0.1402, 0.8744, 0.7475], ["O", 0.1786, 0.8558, 0.6281], ["O", 0.4282, 0.6731, 0.6731], ["O", 0.8295, 0.2491, 0.8369], ["Zn", 0.5891, 0.961, 0.7647], ["O", 0.3326, 0.8182, 0.8432], ["Zn", 0.1821, 0.2308, 0.7636], ["O", 0.8432, 0.1779, 0.6277], ["Zn", 0.9893, 0.6544, 0.9412], ["O", 0.9016, 0.8076, 0.6981], ["Zn", 0.8333, 0.3066, 0.7636], ["Zn", 0.516, 0.677, 0.9454], ["Zn", 0.0857, 0.2359, 0.8861], ["Zn", 0.9076, 0.1625, 0.8165], ["O", 0.11, 0.8708, 0.807], ["O", 0.5744, 0.8833, 0.8027], ["Zn", 0.8829, 0.0396, 0.7637], ["Zn", 0.3431, 0.5189, 0.641], ["Zn", 0.7362, 0.8577, 0.8137], ["O", 0.3385, 0.1708, 0.6276], ["O", 0.8391, 0.451, 0.9163], ["O", 0.5459, 0.243, 0.9063], ["O", 0.6569, 0.3257, 0.9626], ["La", 0.6009, 0.1588, 0.81], ["O", 0.9994, 0.4131, 0.7425], ["O", 0.6125, 0.779, 0.8514], ["O", 0.5593, 0.078, 0.8568], ["O", 0.5195, 0.4695, 0.8758], ["O", 0.06, 0.5667, 0.8458], ["O", 0.31, 0.6081, 0.8837], ["O", 0.0113, 0.5039, 0.9628], ["Zn", 0.7835, 0.6991, 0.7286], ["O", 0.9238, 0.1128, 0.7257], ["O", 0.6025, 0.6485, 0.7155], ["La", 0.0922, 0.8197, 0.6745], ["Zn", 0.1613, 0.155, 0.6418], ["O", 0.3297, 0.1584, 0.9594], ["La", 0.8017, 0.8929, 0.885], ["La", 0.1729, 0.498, 0.9256], ["O", 0.8964, 0.9961, 0.8381], ["Zn", 0.4788, 0.8157, 0.6423], ["O", 0.1608, 0.8263, 0.9604], ["La", 0.8636, 0.4254, 0.7018], ["Zn", 0.4333, 0.5154, 0.7374], ["O", 0.8764, 0.6275, 0.751], ["Zn", 0.8247, 0.9986, 0.6397], ["O", 0.3303, 0.6194, 0.7295], ["La", 0.6883, 0.6869, 0.6651], ["O", 0.9957, 0.9889, 0.9625], ["Zn", 0.5324, 0.8961, 0.8504], ["O", 0.5321, 0.4777, 0.767], ["O", 0.7702, 0.3925, 0.7942], ["O", 0.6166, 0.6952, 0.912], ["Zn", 0.7023, 0.4656, 0.7628], ["O", 0.2833, 0.163, 0.7846], ["Zn", 0.1496, 0.7351, 0.8225], ["Zn", 0.1602, 0.4712, 0.8569], ["O", 0.32, 0.6623, 0.6241], ["Zn", 0.3514, 0.0096, 0.6433], ["Zn", 0.334, 0.8439, 0.9442], ["Zn", 0.3887, 0.7523, 0.8052], ["La", 0.6506, 0.4891, 0.9205], ["Zn", 0.7482, 0.0623, 0.703], ["O", 0.1331, 0.0927, 0.6804], ["O", 0.658, 0.3266, 0.6278], ["Zn", 0.5005, 0.3313, 0.6478], ["Zn", 0.5009, 0.163, 0.9433], ["O", 0.6912, 0.3132, 0.738], ["O", 0.7005, 0.1895, 0.6846], ["Zn", 0.6761, 0.1717, 0.6446], ["O", 0.9186, 0.7926, 0.9121], ["Zn", 0.3402, 0.3047, 0.8759], ["Zn", 0.8351, 0.8162, 0.947], ["Zn", 0.2766, 0.7695, 0.8822], ["O", 0.5137, 0.0011, 0.628], ["O", 0.8265, 0.8555, 0.7781], ["Zn", 0.8866, 0.4459, 0.8266]]}, "definitions": "The barrier for holes is the channel's valence edge less the insulator's, and that for electrons is the insulator's conduction edge less the channel's. By our own rule, the glass's valence edge passes over one filled level for every 20 anions, which in oxides usually puts it 0.2 to 0.7 eV under the highest, and with nitrogen can put it further. Its conduction edge passes over up to as many empty levels that are spread over fewer than ten atoms.", "run_times": ["r²SCAN and HSE06 on the channel's crystal (4 atoms): 11 s on 16 vCPUs (Intel Xeon).", "melt, quench and vibrations of the glass with PET-MAD, 6 runs (126 atoms): 1,980 to 3,028 s each on 4 vCPUs (AMD EPYC).", "r²SCAN relaxation of the glass in the DFT code, 6 runs (126 atoms): 146 to 790 s each on 16 vCPUs (AMD EPYC).", "levels of the glass in the DFT code, once with HSE06 and twice with dielectric-dependent PBE0, 6 runs (126 atoms): 514 to 876 s each on 16 vCPUs (AMD EPYC).", "melt and quench of the insulator on the channel with PET-MAD, 10 runs (303 atoms): 1,223 to 1,751 s each on 16 vCPUs (AMD EPYC).", "r²SCAN relaxation of the stack in the DFT code, 10 runs (393 atoms): 594 to 1,675 s each on 16 vCPUs (Intel Xeon)."]}